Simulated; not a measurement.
{"about": "The threshold displacement energy is the least kinetic energy that one atom of a crystal has to be given for a defect to be left behind. It decides which ions and electrons damage the crystal in plasma etching, ion implantation and electron microscopy, and it depends strongly on the direction of the kick.", "case": "N off the threefold axes, bonded to 3 Si, in Si3N4 (β-Si₃N₄ structure), kicked in one direction (about 3° off [0 0 0 1], 34° from pointing at a bonded neighbour)", "series": ["Displacing N off the threefold axes, bonded to 3 Si, in Si3N4 (β-Si₃N₄ structure), as the kick's direction (indexed in hexagonal axes) changes", "Displacing an atom X off the threefold axes, bonded to 3 A, in crystals A3X4 of the β-Si₃N₄ structure, with the kick's direction fixed (about 3° off [0 0 0 1], 34° from pointing at a bonded neighbour), as the crystal changes"], "method": "Born–Oppenheimer molecular dynamics in r²SCAN, in VASP (plane waves to 400 eV, the PAW files Si_GW, N_GW_new, the Γ point alone, no spin, and Gaussian smearing of 0.1 eV), in a cell of 182 atoms at the lattice constants of r²SCAN. One atom of the relaxed crystal is given the kick, and our own velocity Verlet integrator moves the atoms on VASP's forces. Friction on the half of the atoms that lie farthest from the kick stands in for the rest of the crystal. A trajectory ends once every atom is back on a site of its own element, though not necessarily its first one, or once the damage has stopped changing. What is left is then relaxed, and counts as damage if an atom is still out of place and the cell lies over 0.5 eV above the perfect one. The kick is raised in strides of 20%, or more while no atom gets far, and the first stride that leaves damage is halved. Where an atom first went over 1.8 bonds and came back, at under two thirds of the threshold, the kicks 9.5% on either side are tried too.", "limits": "The nuclei are classical and start at rest, with no thermal or zero-point motion, which would blur the threshold. The electrons stay in their lowest state without spin, so excited states and doping play no part. The cell as a whole is neutral, though a vacancy and an interstitial in it can take opposite charges. Damage counts as lasting if it's still there at the end, however small the barrier to its healing, so much of it may not survive at room temperature. A stronger kick doesn't always leave more damage, and a narrow window of damage can be missed between the kicks that were tried, or below them.", "tests_of_the_method": "The cell's size, the friction and the rules for ending a trajectory were tested without DFT, on 180 thresholds in eight classical models of Si, diamond, SiC, GaN, CdTe, quartz and MgO, against longer runs in cells of about 4,000 atoms with no friction, and with the damage relaxed in both. Of the thresholds for any damage, 60% were the same and 86% within 20%, but 8% differed by over a factor of 1.5, and those for a vacancy and an interstitial did about as well. In the same models a search in steps of 9.5% found a lower window of damage in a tenth of the cases, a median 30% lower. The PAW files' errors at short range are from two free atoms' energy in r²SCAN, in VASP at 400 eV, less that with all electrons, in PySCF. Of 24 relaxed vacancy–interstitial pairs that were drawn at random (in Al2O3, AlN, GaAs, Ge, MgO, Si3N4, SiC, SiGe, SiO2), and run for 0.5 ps at about 250 K, 24 lasted. ", "lab_check": "In crystals of this sort these thresholds haven't been checked against measurements. In oxides, the same method's least thresholds for O came out 60% and 72% under two measured ones.", "crystal_in_r²SCAN": {"name": "Si3N4 (β-Si₃N₄ structure)", "axes_in_which_directions_are_indexed_Å": {"a": [7.602, 0.0, 0.0], "b": [-3.801, 6.584, 0.0], "c": [0.0, 0.0, 2.905]}, "volume_per_atom_Å³": 10.39, "masses_Da": {"Si": 28.08, "N": 14.01}, "shortest_distance_between_the_supercell's_images_Å": 13.2, "the_struck_atom's_bonds_Å": {"Si": [1.73, 1.74, 1.74]}, "the_struck_atom's_Bader_charge": -2.31, "mean_Bader_charges": {"Si": 3.08, "N": -2.31}}, "direction": {"name": "about 3° off [0 0 0 1], 34° from pointing at a bonded neighbour", "unit_vector": [0.05, -0.016, 0.999], "atoms_near_its_line": [{"element": "Si", "ahead_Å": 1.44, "aside_Å": 0.97}, {"element": "N", "ahead_Å": 2.9, "aside_Å": 0.15}, {"element": "Si", "ahead_Å": 2.92, "aside_Å": 1.71}, {"element": "Si", "ahead_Å": 4.34, "aside_Å": 1.03}]}, "threshold_displacement_energy_in_r²SCAN": {"for_any_lasting_damage": {"eV": 19.7, "between_eV": [18.8, 20.6]}, "for_a_vacancy_and_an_interstitial": {"eV": 28.4, "between_eV": [27.1, 29.7]}, "about": "Each is the middle of the two kicks that it lies between. The second needs an empty site: one that is left over when as many sites as possible are each given an atom of their own, within 0.8 of their shortest bond, or 0.65 for an atom of another element that has a nearer site. The second is usually sought up to three times the first, or 153 eV. The first also counts switched bonds and swapped atoms, if they cost over 0.5 eV. Either counts damage among any of the crystal's elements, and not only the struck one."}, "kicks_tried_in_r²SCAN": [{"kick_eV": 11.9, "outcome": "no damage: the crystal healed", "farthest_move_of_the_struck_atom_Å": 1.14, "most_kinetic_energy_of_another_atom_eV": 2.4, "fs": 72, "steps": 38, "drift_in_energy_as_percent_of_the_kick": 2.1}, {"kick_eV": 14.3, "outcome": "no damage: the crystal healed", "farthest_move_of_the_struck_atom_Å": 1.36, "most_kinetic_energy_of_another_atom_eV": 2.8, "fs": 66, "steps": 36, "drift_in_energy_as_percent_of_the_kick": 1.7}, {"kick_eV": 17.2, "outcome": "no damage: the crystal healed", "farthest_move_of_the_struck_atom_Å": 1.64, "most_kinetic_energy_of_another_atom_eV": 3.3, "fs": 60, "steps": 33, "drift_in_energy_as_percent_of_the_kick": 0.3}, {"kick_eV": 18.8, "outcome": "no damage: the crystal healed", "farthest_move_of_the_struck_atom_Å": 1.8, "most_kinetic_energy_of_another_atom_eV": 3.6, "fs": 82, "steps": 51, "drift_in_energy_as_percent_of_the_kick": 0.5}, {"kick_eV": 20.6, "outcome": "damage with no empty site (atoms between sites or sharing one: 1 N)", "farthest_move_of_the_struck_atom_Å": 1.97, "most_kinetic_energy_of_another_atom_eV": 3.9, "stored_energy_eV": 6.7, "fs": 260, "steps": 89, "drift_in_energy_as_percent_of_the_kick": 1.2}, {"kick_eV": 24.8, "outcome": "damage with no empty site (atoms between sites or sharing one: 1 N)", "farthest_move_of_the_struck_atom_Å": 2.33, "most_kinetic_energy_of_another_atom_eV": 4.4, "stored_energy_eV": 6.7, "fs": 329, "steps": 119, "drift_in_energy_as_percent_of_the_kick": 1.2}, {"kick_eV": 27.1, "outcome": "no damage: the crystal healed", "farthest_move_of_the_struck_atom_Å": 2.48, "most_kinetic_energy_of_another_atom_eV": 4.7, "fs": 207, "steps": 93, "drift_in_energy_as_percent_of_the_kick": 1.0}, {"kick_eV": 29.7, "outcome": "damage (empty sites: 1 N; atoms between sites or sharing one: 2 N)", "farthest_move_of_the_struck_atom_Å": 2.44, "most_kinetic_energy_of_another_atom_eV": 5.0, "stored_energy_eV": 9.2, "fs": 318, "steps": 136, "drift_in_energy_as_percent_of_the_kick": 1.1}], "course_of_the_weakest_damaging_kick_in_r²SCAN": {"kick_eV": 20.6, "columns": ["fs", "the struck atom's distance from its site, Å", "its kinetic energy, eV", "the cell's potential energy, eV"], "rows": [[2.73, 0.45, 16.73, 3.81], [3.47, 0.55, 14.5, 5.92], [5.14, 0.77, 10.09, 9.3], [8.11, 1.05, 8.84, 7.63], [12.48, 1.4, 5.22, 11.36], [18.94, 1.76, 1.66, 15.41], [26.78, 1.94, 0.17, 15.63], [40.1, 1.75, 0.74, 16.65], [57.73, 1.75, 1.02, 16.08], [88.48, 1.96, 0.28, 13.93], [130.59, 1.72, 0.59, 11.89], [196.66, 1.32, 0.08, 11.94]], "highest_potential_energy": {"eV": 16.65, "as_percent_of_the_kick": 81, "fs": 40.1, "the_struck_atom's_distance_from_its_site_Å": 1.75}, "most_kinetic_energy_of_another_atom": {"element": "Si", "eV": 3.87, "fs": 9.1}, "closest_approaches_Å": {"N–N": 1.34, "N–Si": 1.28, "Si–Si": 2.3}, "error_of_the_PAW_files_for_two_free_atoms_that_close_as_percent_of_the_kick": {"N–N": 0.2, "N–Si": 0.1}}, "what_it_leaves_in_r²SCAN": {"kick_eV": 20.6, "the_struck_atom_ends": "between sites, 1.4 Å from its start", "empty_sites": [], "atoms_out_of_place": 1, "those_atoms": [{"atom": "the struck N (number 8)", "moved_Å": 1.36, "nearest_site": "N", "from_that_site_Å": 1.36, "neighbours_Å": [["N", 1.49], ["Si", 1.67], ["Si", 1.81]]}], "atoms_that_took_a_like_atom's_site": 0, "stored_energy_eV": 6.7, "stored_as_percent_of_the_kick": 33}, "what_the_weakest_kick_that_empties_a_site_leaves_in_r²SCAN": {"kick_eV": 29.7, "the_struck_atom_ends": "sharing a site of N with an atom of N, 2.0 Å from its start", "empty_sites": [{"element": "N", "from_the_struck_atom's_site_Å": 0.0}], "atoms_out_of_place": 2, "those_atoms": [{"atom": "the struck N (number 8)", "moved_Å": 2.03, "nearest_site": "N", "from_that_site_Å": 0.85, "from_the_nearest_empty_site_or_its_periodic_image_Å": 2.03, "shares_that_site_with_number": 118, "neighbours_Å": [["N", 1.47], ["Si", 1.68], ["Si", 1.69]]}, {"atom": "another N (number 118)", "moved_Å": 0.74, "nearest_site": "N", "from_that_site_Å": 0.74, "from_the_nearest_empty_site_or_its_periodic_image_Å": 3.14, "shares_that_site_with_number": 8, "neighbours_Å": [["N", 1.47], ["Si", 1.63], ["Si", 1.65]]}], "atoms_that_took_a_like_atom's_site": 0, "stored_energy_eV": 9.2, "stored_as_percent_of_the_kick": 31}, "energies_by_method": {"about": "Single points in VASP, without spin, on the r²SCAN structures from the kick of 20.6 eV, each less the perfect cell's energy in the same method. They show how far the methods agree on the energies behind the threshold, and aren't thresholds themselves.", "potential_energy_of_its_highest_frame": {"r²SCAN": {"eV": 16.65}, "PBEsol": {"eV": 15.54, "percent_over_r²SCAN": -6.7}, "RPBE": {"eV": 15.88, "percent_over_r²SCAN": -4.6}, "HSE06": {"eV": 16.57, "percent_over_r²SCAN": -0.4}, "with_other_settings": {"r²SCAN on four k-points": {"eV": 16.65, "percent_over_r²SCAN": 0.0}}, "the_methods_agree_on_its_sign": true}, "energy_stored_in_the_relaxed_damage": {"r²SCAN": {"eV": 6.7}, "PBEsol": {"eV": 6.11, "percent_over_r²SCAN": -8.8}, "RPBE": {"eV": 6.21, "percent_over_r²SCAN": -7.3}, "HSE06": {"eV": 6.56, "percent_over_r²SCAN": -2.2}, "with_other_settings": {"r²SCAN on four k-points": {"eV": 6.7, "percent_over_r²SCAN": 0.0}}, "the_methods_agree_on_its_sign": true}, "spin": "In r²SCAN, a start from parallel moments on the atoms around the damage finds no lower state with spin."}, "projectiles_from_r²SCAN's_threshold_for_any_damage": {"about": "The least energy with which each could hand a free atom of this element 19.7 eV, in one head-on collision. These aren't a real ion's thresholds: it loses energy on its way in and pushes on several atoms at once, but in a compound can hand on more by way of another element's atom.", "ions_eV": {"H": 78.6, "He": 28.5, "B": 20.0, "F": 20.2, "Ar": 25.6, "As": 37.1, "Xe": 56.5}, "electron_keV": 113.0}, "doubts": ["Some of these results are doubtful; see the notes after them."], "structures": {"about": "Lengths are in Å, positions are Cartesian, and atoms are counted from 0.", "primitive_cell": {"symbols": ["Si", "Si", "Si", "Si", "Si", "Si", "N", "N", "N", "N", "N", "N", "N", "N"], "cell": [[7.6021, 0.0, 0.0], [-3.8011, 6.5836, 0.0], [0.0, 0.0, 2.9051]], "positions": [[-1.592, 5.0628, 2.1788], [5.3931, 1.5208, 0.7263], [3.5885, 3.9102, 0.7263], [0.2125, 2.6735, 2.1788], [1.3795, 5.431, 2.1788], [2.4215, 1.1527, 0.7263], [0.0, 4.3891, 2.1788], [3.8011, 2.1945, 0.7263], [2.3935, 0.2036, 2.1788], [1.4075, 6.38, 0.7263], [-2.428, 4.6126, 0.7263], [6.229, 1.9711, 2.1788], [2.7806, 4.409, 2.1788], [1.0204, 2.1746, 0.7263]]}, "struck_atom_of_the_primitive_cell": 8, "supercell_in_primitive_vectors": [[2, 1, 0], [1, -1, 1], [1, 0, -4]], "struck_atom_of_the_supercell": {"number": 8, "starts_at": [2.394, 0.204, 2.179]}, "supercell_after_the_kick_of_20.6_eV": {"symbols": ["Si", "Si", "Si", "Si", "Si", "Si", "N", "N", "N", "N", "N", "N", "N", "N", "Si", "Si", "Si", "Si", "Si", "Si", "N", "N", "N", "N", "N", "N", "N", "N", "Si", "Si", "Si", "Si", "Si", "Si", "N", "N", "N", "N", "N", "N", "N", "N", "Si", "Si", "Si", "Si", "Si", "Si", "N", "N", "N", "N", "N", "N", "N", "N", "Si", "Si", "Si", "Si", "Si", "Si", "N", "N", "N", "N", "N", "N", "N", "N", "Si", "Si", "Si", "Si", "Si", "Si", "N", "N", "N", "N", "N", "N", "N", "N", "Si", "Si", "Si", "Si", "Si", "Si", "N", "N", "N", "N", "N", "N", "N", "N", "Si", "Si", "Si", "Si", "Si", "Si", "N", "N", "N", "N", "N", "N", "N", "N", "Si", "Si", "Si", "Si", "Si", "Si", "N", "N", "N", "N", "N", "N", "N", "N", "Si", "Si", "Si", "Si", "Si", "Si", "N", "N", "N", "N", "N", "N", "N", "N", "Si", "Si", "Si", "Si", "Si", "Si", "N", "N", "N", "N", "N", "N", "N", "N", "Si", "Si", "Si", "Si", "Si", "Si", "N", "N", "N", "N", "N", "N", "N", "N", "Si", "Si", "Si", "Si", "Si", "Si", "N", "N", "N", "N", "N", "N", "N", "N"], "cell": [[11.4032, 6.5836, 0.0], [11.4032, -6.5836, 2.9051], [7.6021, 0.0, -11.6204]], "positions": [[-1.57, 5.05, 2.19], [5.42, 1.52, 0.72], [3.58, 3.86, 0.7], [0.24, 2.63, 2.18], [1.39, 5.41, 2.17], [2.49, 1.03, 0.61], [0.02, 4.36, 2.18], [3.82, 2.15, 0.68], [1.62, -0.53, 3.03], [1.43, 6.39, 0.72], [-2.41, 4.61, 0.74], [6.21, 1.97, 2.19], [2.76, 4.34, 2.15], [1.05, 2.08, 0.73], [6.01, 5.06, -6.53], [12.96, 1.49, -7.99], [11.14, 3.8, -8.02], [7.81, 2.68, -6.51], [8.99, 5.41, -6.55], [9.87, 0.97, -7.81], [7.6, 4.39, -6.53], [11.3, 2.03, -8.04], [10.02, 0.19, -6.3], [9.04, 6.36, -8.0], [5.18, 4.61, -7.99], [13.79, 1.97, -6.55], [10.36, 4.35, -6.56], [8.61, 2.15, -7.95], [6.0, 5.08, -3.63], [12.99, 1.52, -5.08], [11.18, 3.91, -5.09], [7.8, 2.69, -3.6], [8.98, 5.43, -3.64], [10.02, 1.19, -4.95], [7.59, 4.4, -3.62], [11.41, 2.21, -5.04], [9.98, 0.21, -3.53], [9.03, 6.37, -5.1], [5.17, 4.61, -5.08], [13.83, 1.97, -3.63], [10.37, 4.4, -3.65], [8.62, 2.2, -5.04], [6.0, 5.07, -0.73], [12.99, 1.53, -2.18], [11.18, 3.91, -2.2], [7.82, 2.69, -0.71], [8.99, 5.43, -0.73], [10.02, 1.17, -2.11], [7.6, 4.4, -0.72], [11.4, 2.2, -2.15], [9.99, 0.22, -0.67], [9.01, 6.38, -2.19], [5.17, 4.63, -2.18], [13.84, 1.98, -0.73], [10.39, 4.42, -0.73], [8.62, 2.2, -2.15], [5.99, 5.04, 2.16], [13.0, 1.54, 0.73], [11.24, 3.95, 0.72], [7.8, 2.67, 2.2], [8.99, 5.43, 2.18], [10.03, 1.18, 0.77], [7.6, 4.39, 2.19], [11.41, 2.22, 0.74], [10.03, 0.22, 2.21], [9.01, 6.38, 0.73], [5.16, 4.59, 0.71], [13.83, 2.0, 2.18], [10.43, 4.46, 2.18], [8.62, 2.18, 0.75], [13.57, 5.05, -6.59], [20.6, 1.54, -7.99], [18.78, 3.98, -7.95], [15.39, 2.67, -6.54], [16.55, 5.42, -6.52], [17.65, 1.18, -7.97], [15.17, 4.38, -6.55], [19.03, 2.25, -7.97], [17.62, 0.2, -6.53], [16.61, 6.37, -7.98], [12.73, 4.54, -8.02], [21.43, 1.99, -6.54], [17.92, 4.37, -6.49], [16.22, 2.17, -7.98], [13.61, 5.07, -3.71], [20.6, 1.51, -5.09], [18.77, 3.89, -5.05], [15.41, 2.67, -3.64], [16.58, 5.43, -3.63], [17.61, 1.15, -5.08], [15.2, 4.39, -3.66], [19.0, 2.18, -5.07], [17.59, 0.2, -3.63], [16.6, 6.38, -5.07], [12.75, 4.62, -5.13], [21.44, 1.96, -3.64], [17.97, 4.39, -3.6], [16.2, 2.16, -5.09], [13.62, 5.06, -0.88], [20.6, 1.51, -2.19], [18.8, 3.9, -2.16], [15.42, 2.68, -0.74], [16.61, 5.43, -0.73], [17.62, 1.16, -2.18], [15.22, 4.4, -0.78], [19.01, 2.19, -2.18], [17.58, 0.22, -0.73], [16.63, 6.38, -2.18], [12.77, 4.59, -2.28], [21.44, 1.97, -0.73], [18.0, 4.4, -0.71], [16.22, 2.18, -2.19], [13.85, 5.46, 1.71], [20.61, 1.52, 0.72], [18.82, 3.9, 0.74], [15.4, 2.74, 2.16], [16.66, 5.43, 2.17], [17.62, 1.17, 0.72], [15.23, 4.47, 2.1], [19.02, 2.19, 0.73], [17.58, 0.21, 2.17], [16.67, 6.38, 0.72], [12.82, 4.64, 0.59], [21.45, 1.96, 2.18], [18.02, 4.4, 2.19], [16.22, 2.2, 0.72], [21.24, 5.07, -6.37], [28.21, 1.51, -7.99], [26.42, 3.9, -7.97], [23.02, 2.68, -6.55], [24.2, 5.42, -6.53], [25.21, 1.17, -8.0], [22.81, 4.39, -6.52], [26.61, 2.18, -7.99], [25.16, 0.2, -6.56], [24.24, 6.35, -7.99], [20.27, 4.86, -7.76], [29.05, 1.95, -6.53], [25.6, 4.4, -6.53], [23.83, 2.22, -8.01], [21.21, 5.07, -3.55], [28.21, 1.51, -5.08], [26.41, 3.9, -5.08], [23.01, 2.68, -3.65], [24.19, 5.43, -3.63], [25.22, 1.15, -5.12], [22.8, 4.4, -3.62], [26.61, 2.18, -5.1], [25.17, 0.19, -3.68], [24.23, 6.38, -5.08], [20.37, 4.57, -4.97], [29.03, 1.97, -3.62], [25.59, 4.41, -3.64], [23.83, 2.19, -5.1], [21.22, 5.08, -0.68], [28.19, 1.52, -2.17], [26.39, 3.91, -2.19], [23.02, 2.69, -0.74], [24.19, 5.44, -0.72], [25.22, 1.16, -2.24], [22.81, 4.41, -0.72], [26.6, 2.19, -2.21], [25.19, 0.21, -0.81], [24.22, 6.39, -2.18], [20.38, 4.61, -2.12], [29.03, 1.98, -0.72], [25.59, 4.41, -0.74], [23.82, 2.19, -2.2], [21.24, 5.07, 2.21], [28.2, 1.52, 0.72], [26.4, 3.91, 0.71], [23.05, 2.64, 2.18], [24.2, 5.43, 2.18], [25.23, 1.18, 0.62], [22.83, 4.37, 2.2], [26.62, 2.2, 0.68], [25.21, 0.19, 1.99], [24.23, 6.39, 0.73], [20.4, 4.62, 0.76], [29.04, 1.98, 2.18], [25.59, 4.39, 2.17], [23.83, 2.19, 0.7]]}}, "notes_on_the_results": {"doubts": ["At 20.6 eV an atom ends 0.79 bonds from its own site, close to where that site would count as empty or not, so the threshold for a vacancy may rest on our choice of that limit.", "At 24.8 eV an atom ends 0.79 bonds from its own site, close to where that site would count as empty or not, so the threshold for a vacancy may rest on our choice of that limit."]}, "run_times": ["r²SCAN relaxation of the crystal's own cell in VASP (14 atoms): 129 s on 16 vCPUs (Intel Xeon).", "r²SCAN relaxation in VASP (182 atoms): 429 s on 32 vCPUs (AMD EPYC).", "a leg of a r²SCAN trajectory in VASP, 14 runs (182 atoms): 227 to 3,721 s each on 32 vCPUs (AMD EPYC, Intel Xeon).", "r²SCAN relaxation after a trajectory, in VASP, 3 runs (182 atoms): 447 to 574 s each on 32 vCPUs (AMD EPYC).", "single points in VASP (r²SCAN, PBEsol, RPBE), 3 runs (182 atoms): 294 to 2,126 s each on 32 vCPUs (AMD EPYC).", "single point in VASP (r²SCAN), 4 runs (182 atoms): 335 to 750 s each on 32 vCPUs (AMD EPYC).", "single points in VASP (r²SCAN, HSE06), 3 runs (182 atoms): 1,091 to 1,336 s each on 32 vCPUs (AMD EPYC).", "r²SCAN single point in VASP, with Bader's charges by critic2 (182 atoms): 214 s on 32 vCPUs (AMD EPYC)."]}